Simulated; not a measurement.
{"formula": "Rb3Sb", "space_group": "P6_3/mmc", "property": "point defect", "of": {"defect": "interstitial H"}, "method": {"name": "HSE06 supercell at one k-point, with the atoms held where r²SCAN+rVV10 left them after a search in PBEsol, and corrected for its size", "program": "VASP 6.6.1, with our DFT code for the band gap and the permittivities, and pydefect 0.10.1 for the correction", "known_error": "Hydrogen's levels were 0.09 eV from measured ones on average in eight semiconductors."}, "notes": ["Charges from +1 to −1 were calculated, in a supercell of 48 atoms whose images lie 10.9 Å apart. There, at one mean-value k-point, away from Γ, VASP relaxed eleven defect structures with PBEsol, and then, with r²SCAN+rVV10, the best at each charge that the defect held. A relaxation stops, often at its first step in the second functional, once it is predicted to gain under 4 meV more in the first or 8 meV in the second, and that gain is counted. One that runs out of steps may have up to 50 meV left. The size correction (after Kumagai and Oba) uses a static permittivity of 9.8 to 15.9 by axis.", "Only its likeliest places were calculated, so a lower one may have been missed. Only the nearest neighbours are listed, so longer bonds may be left out.", "A shallow level's depth isn't the hybrid's own, since the model takes its mass and permittivity from the study in r²SCAN."], "caution": "Some of these results are doubtful; see the notes after them.", "structure": {"cell": {"a": 6.306, "c": 11.124}, "sites": [["Rb", "2b", 0, 0, 0.25], ["Rb", "4f", "1/3", "2/3", 0.5837], ["Sb", "2c", "1/3", "2/3", 0.25]], "relaxed_in": "r²SCAN+rVV10", "starting_structure": "a calculated one from the Materials Project"}, "values": {"host_band_gap_eV": 0.65, "stable_charges": [1, 0], "transition_levels": [{"charges": "+1/0", "above_valence_band_eV": 0.63, "below_conduction_band_eV": 0.02, "kind": "shallow donor"}]}, "ground_state": {"method": "r²SCAN+rVV10", "program": "our DFT code", "energy_above_hull_meV_per_atom": 0, "magnetic_order": "none"}, "notes_on_the_results": {"notes": ["VASP then ran HSE06 on three of the defect's structures and on the perfect cell, with the atoms held. Those are the states that were stable in r²SCAN or might become so, and the hybrid hasn't tested any other charge. The valence-band top is the perfect cell's highest level, moved by r²SCAN's step from its k-point to the true top, and the gap of 0.6 eV is HSE06's by our DFT code. These values leave out spin–orbit coupling, which narrows the ground state's gap by 0.03 eV.", "As the Fermi level rises through the gap, the defect's charge goes from +1 to 0. (+1/0) is shallow: no deeper state of its electron was found, and a hydrogen-like model with a calculated band mass of 0.17 free-electron masses binds it by roughly 0.017 eV. No negative state was found to be stable in the gap (though the crossing (+1/−1) lies only 0.01 eV inside the conduction band).", "Counting from the valence-band top, the study from r²SCAN+rVV10's energies, in the same gap, has (+1/−1) at 0.55 eV.", "At a charge of +1, it has 1 Sb at 1.76 Å.", "At a charge of −1 at least one starting structure didn't settle, or rearranged the whole cell, and is left out.", "Another form of this crystal is 3 meV per atom lower, so this one may be unstable to a distortion that this supercell can't hold.", "The remaining notes are on the crystal's structure and ground state.", "In r²SCAN+rVV10, a gap as narrow as this crystal's is often half the real one, or less."]}, "run_times": {"this_property": ["Our DFT code, r²SCAN single point, 2 runs (8 atoms): 7 s (32 k-points) and 16 s (144 k-points) on 4 vCPUs (AMD EPYC).", "Our DFT code, r²SCAN single point with band energies, 2 runs (8 atoms, 75 k-points): 15 s (bands at 39 k-points) and 23 s (bands at 56 k-points) on 4 vCPUs (AMD EPYC).", "Our DFT code, HSE06 single point with band energies (8 atoms, 75 k-points, bands at 3 k-points): 1.8 min on 16 vCPUs (AMD EPYC).", "Our DFT code, r²SCAN single point with band energies (8 atoms, 75 k-points, bands at 4 k-points): 8 s on 4 vCPUs (AMD EPYC).", "Our DFT code, r²SCAN DFPT Γ-point phonons, permittivity and Born charges with their ground state (8 atoms, 144 k-points, further k-points of its own for the field's response): 70 s on 16 vCPUs (AMD EPYC).", "Our DFT code, r²SCAN DFPT Γ-point phonons with their ground state (8 atoms, 600 k-points): 84 s on 16 vCPUs (AMD EPYC).", "pydefect, finite-size charge corrections, 13 runs: 2 to 3 s each on 4 vCPUs, summing to 27 s.", "Its runs, timed or not, include those on the perfect crystal, and the semilocal search for the defect's structures."]}}